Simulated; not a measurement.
{"formula": "Y6PtTe3S2", "space_group": "C2/m", "property": "optical response and colour of a metal", "method": {"name": "r²SCAN+rVV10", "program": "dft", "known_error": "In our tests on 21 metals, its reflectance near 633 nm missed the measured one by 4 percentage points in the median, but by 19 to 28 in copper, TiN and AuAl₂, and in an earlier test by 38 in VN."}, "notes": ["The spectrum is that of independent particles, without local fields or spin–orbit coupling. The free electrons' damping isn't calculated, but taken as 0.1 eV. The transitions between bands are smeared by 0.1 eV, and their lifetimes, which would smooth peaks and dips, are left out.", "A reflectance is a flat surface's at normal incidence, and the colour is that of its mirror reflection in daylight. They and ε are means over polarisations. The film is free-standing and has that mean ε, and the sunlight is AM1.5G. The sphere is far smaller than the wavelength, and a value for a range is a mean over photon energy. The dip is the lowest clear local minimum from 390 to 750 nm, and its place is only rough.", "The lowest plasmon is taken as the first energy at which ε₁ rises through zero with an ε₂ under 2, or under 5 if that zero is sharp. The strongest peak of energy loss can lie far higher. Over 8 eV ε₁ often grazes zero, so the plasmon can be many eV wide, and another zero could have counted. Its energy hasn't been tested against measurement."], "values": {"unscreened_plasma_energy_of_free_electrons_eV": 1.91, "least_unscreened_plasma_energy_over_polarisations_eV": 1.77, "polarisation_of_plasmon_and_onset": "in the direction in which the crystal conducts best", "lowest_plasmon_eV": 15.95, "interband_onset_eV": null, "reflectance_percent": {"450 nm": 24, "550 nm": 28, "633 nm": 31, "650 nm": 31}, "permittivity_at_633_nm": {"ε1": 2.7, "ε2": 6.8}, "dip_in_reflectance": {"wavelength_nm": 460, "reflectance_percent": 23}, "interband_ε2": {"0.5 eV": 42, "0.75 eV": 29, "1 eV": 21, "1.25 eV": 13, "1.5 eV": 9.1, "2 eV": 6.6, "3 eV": 6.0, "5 eV": 9.2}, "colour_CIELAB": {"L*": 60, "a*": 1, "b*": 5, "C*": 6}, "sunlight_absorbed_by_an_opaque_piece_percent": 60, "daylight_through_a_10_nm_film_percent": 55, "width_of_hyperbolic_range_eV": 0.0, "absorption_of_a_small_sphere_in_water_um2_per_um3": {"400 to 700 nm": 16, "700 to 1350 nm": 12}, "mean_interband_ε2_from_800_to_2500_nm": 21}, "structure": {"cell": {"a": 7.173, "b": 12.417, "c": 7.359, "beta": 109.03}, "sites": [["Y", "4i", 0.2537, 0, 0.7831], ["Y", "8j", 0.2332, 0.1625, 0.214], ["Pt", "2a", 0, 0, 0], ["Te", "2d", 0, 0.5, 0.5], ["Te", "4h", 0, 0.1714, 0.5], ["S", "4g", 0, 0.3339, 0]], "relaxed_in": "r²SCAN+rVV10", "starting_structure": "a calculated one from the Alexandria database"}, "ground_state": {"method": "r²SCAN+rVV10", "program": "dft", "energy_above_hull_meV_per_atom": 22, "magnetic_order": "none"}, "notes_on_the_results": {"notes": ["The free electrons' plasma energy is 1.91 eV (2.1 at 41° from c, 1.8 at 22° from a and 1.8 along b). The plasmon is given for light polarised in the direction in which the crystal conducts best. That polarisation's ε₁ first rises through zero at 1.43 eV, but with an ε₂ of 9.9 that is too damped to count as a plasmon. The lowest zero that is sharp, or has little loss, is the plasmon at 15.95 eV.", "Up to 8 eV, the mean ε₂ of the transitions between bands has a local peak of 9.2 at 5.1 eV. For light polarised in the direction in which the crystal conducts best, the ε₂ of the transitions between bands is already over 1 at 0.3 eV, the lowest energy that is looked at, so no onset is given. A clear window, in which it stays under 1 just above the plasmon, is looked for only where the plasmon lies under 5 eV.", "Between 0.5 and 5 eV, a small sphere of it in water absorbs with its most prominent peak at 2.40 eV, where its cross-section for each volume is 19 μm² per μm³ and ε is 2.5 + 6.1i for the polarisation that absorbs most. By 5 eV that cross-section has risen further, to 35. The sphere's plasmon needs ε₁ near −3.5 and a small ε₂.", "From 6.01 eV to 6.68 eV, ε₁ is negative for one polarisation and positive for another, and that is the widest of several such stretches. But to count as hyperbolic it has to be larger in size than ε₂ in both, and no such range is 0.05 eV wide. Within that stretch it comes nearest at 6.56 eV, where ε is −1.2 + 7.9i perpendicular to the ab plane and 0.54 + 7.4i along b."]}, "run_times": {"this_property": ["r²SCAN+rVV10 single point with independent-particle optics (12 atoms, 6×6×6 k-mesh, 194 bands, k·p interpolation between the k-points): 63 s on 16 vCPUs (AMD EPYC)."]}}